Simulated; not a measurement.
{"material": "amorphous Ti₅₃Ta₃₆Al₁₁ oxide", "family": "amorphous high-κ oxides", "design": {"base": "Ti", "second": "Ta", "second_percent": 36, "third": "Al", "third_percent": 11, "fourth": null, "fourth_percent": 0, "nitrogen": 0}, "nominal_atomic_percent": {"Al": 3.52, "O": 68.0, "Ta": 11.52, "Ti": 16.96}, "method": "One cell of this glass, which learned potentials quenched from the melt and DFT then relaxed. One cell's values scatter about the glass's. Springs kept the hot anions from pairing. So fast a quench leaves more disorder than a real glass has, and the composition may really crystallise or unmix. VASP then calculated the cells in r²SCAN+rVV10 at one k-point, without spin. A cell counts as relaxed if no force is over 0.15 eV/Å. A learned potential proposes how the ions follow a strain or a field, and directions in which it slides are pinned. That can leave one cell's modulus a fifth too high. The moduli are Voigt's averages, an upper bound. Neighbours are counted within 1.32 times the cation's usual distance to its three nearest anions, and their means are over the cations. The mean bond length averages each kind of bond's median. The formation energy is from the elements' crystals and molecules, whose runs had their own cutoff and k-meshes, with no correction. The electrons' responses are plain r²SCAN's. The spectrum is of independent electrons on a finer mesh, with the empty bands raised by HSE06's shift. Tauc's line is fitted where α is 30,000 to 200,000 per cm, and no gap is given where it ends well below the cells' lowest transitions. The index is at 633 nm, from ε∞ in a finite field, with that spectrum's dispersion.", "check_against_measurements": {"summary": "Against measurements on dense films and bulk glasses of oxides and oxynitrides, this method's mean error, and its root-mean-square error in a change, were: density 1% low and 5% (45 cases); Young's modulus 18% low and 21% (29 cases); index 1% high and 3% (34 cases); dielectric constant κ 3% low and 37% (76 cases); Tauc gap 13% low and 23% (31 cases, and 1 with no value). Over amorphous materials of all sorts, they were 1% high and 2% for 50 bond lengths, and 1% high and 13% for 53 coordination numbers. No formation energy or thermal conductivity was compared.", "properties": {"density": {"bar": "met", "least_change_taken_as_resolved": "12%"}, "Young's modulus": {"bar": "missed, with an error in a change of 21% (23% among films), against a bar of 11% and 64% for predicting no change", "least_change_taken_as_resolved": "26%"}, "refractive index": {"bar": "missed, with an error in a change of 4.1% among films, against a bar of 3.5% and 19% for predicting no change", "least_change_taken_as_resolved": "7%"}, "dielectric constant κ": {"bar": "missed, with an error in a change of 37% (45% among films), against a bar of 15% and 90% for predicting no change", "least_change_taken_as_resolved": "57%"}, "Tauc gap": {"bar": "missed, with an error in a change of 23%, against a bar of 9% and 39% for predicting no change", "least_change_taken_as_resolved": "26%"}, "mean bond length": {"bar": "missed, with an error in a change of 2.7% among films, against a bar of 2% and 22% for predicting no change", "least_change_taken_as_resolved": "4%"}, "mean coordination number": {"bar": "missed, with an error in a change of 13% (15% among films), against a bar of 10% and 69% for predicting no change", "least_change_taken_as_resolved": "17%"}}}, "atoms_in_the_cell": {"Al": 3, "O": 66, "Ta": 11, "Ti": 17}, "density_g_per_cm3": 5.3, "youngs_modulus_gpa": 85.462, "mean_coordination": 5.387, "mean_bond_length_angstrom": 1.935, "formation_energy_ev_per_atom": -3.171, "static_dielectric_constant": 18.399, "refractive_index": 2.168, "tauc_gap_ev": 4.392, "bulk_modulus_gpa": 46.376, "shear_modulus_gpa": 35.822, "electronic_dielectric_constant": 4.474, "hse06_gap_between_levels_at_gamma_ev": 4.346, "failures": [], "structure_from_the_learned_potential": {"cubic_cell_side_angstrom": 10.785, "positions_angstrom": {"Al": [[6.231, 7.811, 3.11], [9.793, 2.176, 5.813], [10.6, 4.935, 4.951]], "O": [[6.235, 0.1, 5.145], [10.33, 5.128, 9.203], [1.776, 0.967, 4.613], [1.773, 0.784, 10.467], [3.321, 1.77, 6.992], [3.043, 3.454, 4.66], [7.027, 8.615, 6.711], [8.269, 10.012, 0.875], [0.109, 0.884, 6.393], [5.823, 6.46, 8.806], [5.268, 7.998, 4.59], [0.489, 3.211, 0.044], [10.37, 5.495, 1.053], [6.078, 8.959, 9.759], [0.484, 7.968, 10.268], [9.424, 5.536, 3.816], [1.647, 3.844, 2.47], [5.085, 1.728, 2.979], [1.492, 3.605, 7.264], [6.21, 5.478, 5.752], [5.699, 5.546, 0.419], [9.958, 1.153, 9.162], [2.474, 8.963, 1.138], [2.208, 6.463, 7.55], [8.301, 3.794, 9.439], [2.464, 5.9, 1.449], [9.138, 9.142, 9.054], [1.19, 5.83, 4.402], [5.346, 7.989, 1.557], [3.55, 3.452, 0.628], [3.711, 5.71, 5.11], [2.232, 5.069, 9.588], [0.102, 1.477, 2.138], [4.412, 7.284, 7.026], [5.315, 0.11, 7.793], [8.398, 1.89, 4.855], [5.477, 2.626, 5.619], [10.433, 9.974, 3.716], [5.437, 0.214, 0.763], [10.393, 5.335, 6.671], [6.249, 2.738, 1.017], [0.183, 3.17, 4.896], [8.925, 2.114, 0.557], [2.251, 8.939, 5.244], [8.03, 7.223, 0.013], [0.982, 9.922, 8.537], [9.09, 3.065, 7.162], [4.454, 1.687, 9.767], [8.028, 6.204, 7.594], [8.282, 0.468, 7.287], [7.043, 6.274, 2.705], [3.198, 7.249, 3.258], [10.341, 9.228, 6.34], [8.215, 4.523, 1.364], [3.792, 7.116, 10.237], [2.749, 1.311, 2.046], [9.538, 8.0, 1.971], [7.171, 0.81, 9.699], [3.445, 9.751, 9.623], [6.484, 2.589, 7.959], [7.571, 8.858, 3.521], [4.294, 4.299, 8.164], [6.671, 3.694, 3.703], [7.601, 0.694, 2.737], [4.608, 4.74, 2.914], [10.675, 10.109, 0.443]], "Ta": [[7.427, 0.964, 0.784], [6.376, 6.905, 7.005], [4.376, 1.771, 1.226], [10.072, 10.29, 7.941], [6.342, 4.569, 1.796], [0.766, 10.098, 5.164], [3.779, 6.099, 8.639], [0.053, 1.208, 0.156], [5.121, 4.239, 4.805], [6.683, 1.665, 4.185], [2.628, 5.32, 3.401]], "Ti": [[6.71, 10.406, 6.791], [1.46, 2.066, 3.071], [3.47, 7.573, 1.309], [1.049, 5.155, 7.988], [9.024, 4.779, 7.933], [6.265, 7.365, 10.572], [8.856, 9.624, 2.667], [2.098, 2.454, 5.947], [1.693, 9.601, 10.277], [9.02, 6.145, 2.23], [9.65, 8.46, 10.739], [5.042, 10.474, 9.613], [2.03, 4.337, 0.503], [3.641, 7.614, 5.147], [8.043, 2.063, 8.577], [9.623, 4.164, 0.069], [4.655, 2.448, 8.13]]}}, "structure_relaxed_by_dft": {"cubic_cell_side_angstrom": 10.728, "positions_angstrom": {"Al": [[6.22, 7.719, 3.153], [9.72, 2.166, 5.798], [10.559, 4.939, 4.921]], "O": [[6.195, 0.03, 5.088], [10.244, 5.163, 9.152], [1.763, 0.968, 4.564], [1.79, 0.776, 10.397], [3.255, 1.727, 6.982], [2.988, 3.445, 4.645], [7.038, 8.671, 6.773], [8.206, 9.915, 0.854], [0.146, 0.906, 6.36], [5.815, 6.435, 8.694], [5.417, 7.749, 4.76], [0.475, 3.203, 0.006], [10.353, 5.459, 1.031], [6.066, 8.899, 9.706], [0.515, 7.895, 10.197], [9.371, 5.499, 3.794], [1.589, 3.867, 2.476], [5.039, 1.687, 2.93], [1.453, 3.591, 7.251], [6.171, 5.328, 5.812], [5.668, 5.484, 0.395], [9.932, 1.147, 9.087], [2.479, 8.951, 1.15], [2.215, 6.431, 7.49], [8.214, 3.85, 9.373], [2.446, 5.917, 1.486], [9.087, 9.052, 8.989], [1.189, 5.879, 4.397], [5.361, 7.943, 1.593], [3.489, 3.481, 0.635], [3.681, 5.664, 5.152], [2.207, 5.096, 9.554], [0.052, 1.49, 2.109], [4.374, 7.318, 7.04], [5.251, 0.164, 7.744], [8.338, 1.859, 4.835], [5.407, 2.521, 5.604], [10.416, 9.92, 3.652], [5.393, 0.194, 0.744], [10.335, 5.359, 6.624], [6.199, 2.71, 0.991], [0.166, 3.166, 4.862], [8.844, 2.089, 0.455], [2.273, 8.889, 5.247], [8.006, 7.117, 0.008], [0.994, 9.85, 8.459], [9.05, 3.089, 7.14], [4.417, 1.687, 9.725], [7.993, 6.281, 7.469], [8.288, 0.527, 7.222], [7.023, 6.2, 2.705], [3.298, 7.231, 3.296], [10.249, 9.189, 6.27], [8.181, 4.471, 1.36], [3.821, 7.081, 10.216], [2.684, 1.37, 2.039], [9.509, 7.935, 1.946], [7.123, 0.756, 9.602], [3.438, 9.668, 9.537], [6.465, 2.57, 7.917], [7.555, 8.79, 3.522], [4.258, 4.253, 8.111], [6.614, 3.626, 3.693], [7.582, 0.664, 2.703], [4.581, 4.724, 2.927], [10.609, 10.04, 0.421]], "Ta": [[7.346, 0.918, 0.755], [6.323, 6.943, 6.855], [4.303, 1.779, 1.175], [10.002, 10.222, 7.887], [6.3, 4.529, 1.801], [0.776, 10.041, 5.126], [3.785, 6.064, 8.6], [0.061, 1.198, 0.147], [5.07, 4.166, 4.82], [6.629, 1.614, 4.14], [2.616, 5.297, 3.41]], "Ti": [[6.685, 10.426, 6.766], [1.391, 2.093, 3.078], [3.488, 7.566, 1.324], [1.025, 5.164, 7.949], [8.941, 4.835, 7.866], [6.239, 7.284, 10.487], [8.816, 9.563, 2.64], [2.037, 2.422, 5.957], [1.695, 9.547, 10.196], [8.994, 6.098, 2.202], [9.618, 8.374, 10.663], [5.033, 10.398, 9.546], [1.961, 4.377, 0.512], [3.636, 7.547, 5.173], [8.028, 2.083, 8.57], [9.545, 4.148, 0.041], [4.636, 2.401, 8.068]]}}, "run_times": ["melt and quench on the learned potential PET-MAD-S 1.6 (with VASP's single points, to correct its pressure), 6 runs (97 to 103 atoms): 8,262 to 13,838 s each on 4 vCPUs (AMD EPYC).", "r²SCAN+rVV10 relaxation in VASP, 6 runs (97 to 103 atoms): 990 to 4,121 s each on 16 vCPUs (AMD EPYC, Intel Xeon).", "r²SCAN response to a field in VASP, 4 runs (97 to 103 atoms): 1,001 to 2,909 s each on 16 vCPUs (AMD EPYC, Intel Xeon).", "r²SCAN+rVV10 force constants in VASP, 4 runs (97 to 103 atoms): 676 to 1,886 s each on 16 vCPUs (AMD EPYC, Intel Xeon).", "r²SCAN+rVV10 elastic constants in VASP, 6 runs (97 to 103 atoms): 879 to 1,834 s each on 16 vCPUs (AMD EPYC, Intel Xeon).", "HSE06 levels in VASP, 4 runs (97 to 103 atoms): 216 to 411 s each on 16 vCPUs (AMD EPYC, Intel Xeon).", "r²SCAN optical spectrum in VASP, 4 runs (97 to 103 atoms): 844 to 1,207 s each on 16 vCPUs (AMD EPYC)."]}